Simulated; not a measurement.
{"fragment": "Al(C2H5)3", "formula": "AlC6H15", "covered_by": "Cl*, 6 in the cell, or 5.9 a nm²", "face": "RhAl(110)", "about": "Part of a network of reactions for the thermal atomic layer deposition of RhAl on itself. The slab was cut from the crystal at rev-vdW-DF2's lattice (a = 2.990 Å), and is 6.4 Å thick, with its lowest 50% of atoms held and Al and Rh outermost. In rev-vdW-DF2 it had the lowest surface energy of 8 endings of 5 low-index faces that aren't polar, each in its smallest cell, at chemical potentials midway between those of the film's equilibria with its two neighbouring solids. In rev-vdW-DF2's tests of this slab with Cl, CO and an adatom, a finer k-mesh than the energies' moved an energy of adsorption by up to 0.04 eV (2.3%), a wider cell (where the site was the same) by 0.009 eV (0.5%), and more held layers by 0.06 eV (3.7%), where the percentages are of those energies' mean size.", "method": "Plane-wave PAW DFT in our DFT code. rev-vdW-DF2 made the structures and vibrations, from starts that learned potentials proposed, and r²SCAN+rVV10, optB88-vdW and RPBE are single points on those structures. optB88-vdW is close kin to rev-vdW-DF2, so their agreement shows little. RPBE has no dispersion, so it binds large fragments too weakly, to the slab and to each other. A star marks what is adsorbed. Energies are electronic, with no zero-point energy unless they say so. PET-MAD ran with D3 dispersion. The slab is Al32Rh32, with its lowest 32 atoms held, in a cell of 1.01 nm² by 25 Å, with a dipole correction. Its k-mesh is 2×2 shifted for structures and 3×3 for energies, which are extrapolated from a Gaussian smearing of 0.2 eV. Each energy had a search for lower electronic states. rev-vdW-DF2's also tested for a magnet, and the other methods have spin only where it found one. In a bond or a structure the slab's atoms are marked (s) and the layer's (l), and z is from the slab's highest atom under the layer alone. Atoms count as bonded within 1.22 times the sum of their covalent radii plus 0.1 Å, and hollows of different stacking aren't told apart. Wavenumbers are with the slab held still, so by the reduced mass the stretch of a bond to one of its atoms is too low, by up to about half where that atom is much the lighter. The layer is held still too, so the stretch of a heavy atom's bond to one of its light atoms can be several times too low. The layer's copies are spectators, and whatever the equation names is added to them. Every structure has that same count, which stay whole on the slab but are arranged anew, and its energy is taken against the layer alone, as its own search arranged it, which needn't be the lowest way. What is added can squeeze the spectators into the rest of a small cell, which can cost more than on a wide face at this coverage. Only a metal atom that is added, bare or in a complex, may bond to spectators, and not if one of its ligands is their like. Any other bond to one counts as another species, and so as another step. Whether such a layer would form, or last at a process's temperature, isn't tested here.", "the_layer_alone_in_rev-vdW-DF2": {"copies_by_their_bonds": {"Cl to 1 Al and 1 Rh": 4, "Cl to 1 Al and 2 Rh": 2}}, "known_errors": ["Against 9 binding energies of H, O and small molecules on Ru, Rh and Ir, derived from measurements, the mean absolute error was 0.33 eV (29% of the mean size) in rev-vdW-DF2, 0.49 (43%) in r²SCAN+rVV10, 0.33 (29%) in optB88-vdW and 0.29 (25%) in RPBE. In rev-vdW-DF2, all of them were too strong. RPBE's error is mostly that of NH₃ and two alkanes, which it binds too weakly or not at all. In rev-vdW-DF2, 7 differences between them of over 0.2 eV (0.61 on average) were 25% off, and 100% had the right sign. So rev-vdW-DF2 missed our pass mark (0.2 eV and 25%, with differences under 50% off and 85% right in sign). Trends between faces are barely tested. No measured case had a halogen, a precursor or a large ligand, or was on Mo or a compound.", "In all 26 whole reactions that were checked against tabulated enthalpies (of metal halides, carbonyls and RuO₄), all four methods put the way from the gaseous precursor to the film too far uphill, by a mean 1.6 to 1.9 eV a molecule (47% to 57% of the mean size). Their spread doesn't show this error, and how it's shared among the steps is unknown.", "That check is of clean faces. Among spectators only two values were checked, water's binding among O on Ru and CO's barrier to burning among O on Rh (with 0.44 of a layer, against the measured 0.5), and the mean absolute error was 0.18 eV (20% of the mean size) in rev-vdW-DF2, 0.33 (37%) in r²SCAN+rVV10, 0.18 (21%) in optB88-vdW and 0.27 (30%) in RPBE. These are too few for a pass.", "A lower arrangement may exist. A fragment that is no step's reactant has seldom had such a start.", "Of 161 random states and tops on covered faces, a search twice as long from another seed found one lower by over 0.1 eV for 29 (18%), by 1.12 eV at most, and only a higher one for 25. It found one for 1 of the 2 that had none.", "In 14 random cases with no spin in the narrower cells, VASP's r²SCAN+rVV10 gave the saddles' heights over their two ends within 0.008 eV of this program's on average (1.0% of their mean size), and 0.04 eV at worst."], "search": "The learned potential PET-MAD relaxed 56 starts, and then 48 changes to the lowest. The starts brought the free molecule down onto the layer or into a hole in it, or took its poses from the clean face, so a lower form may lie behind a barrier. Some were set aside, as it broke up (11 starts). Another learned potential relaxed the lowest again. DFT relaxed 6 of the proposed structures.", "reaction": "Al(C2H5)3(g) → Al(C2H5)3*", "its_energy_eV": {"covered": {"rev-vdW-DF2": -1.06, "r²SCAN+rVV10": -1.22, "optB88-vdW": -1.2, "RPBE": 0.75, "range": "1.97 eV, 186% of their mean size (0.16 eV without RPBE)", "signs": "differ, but only by RPBE's"}, "clean": {"rev-vdW-DF2": -1.74, "r²SCAN+rVV10": -1.99, "optB88-vdW": -1.72, "RPBE": -0.16}}, "rise_from_the_clean_face_eV": {"rev-vdW-DF2": 0.67, "r²SCAN+rVV10": 0.77, "optB88-vdW": 0.52, "RPBE": 0.91, "range": "0.39 eV, 54% of their mean size (0.25 eV without RPBE)", "signs": "agree"}, "entrance": "PET-MAD pressed the molecule through the layer onto the slab and lifted it off in several ways, and DFT relaxed only the highest point of the lowest one or two, with the height of its centre held and springs that keep its bonds from stretching far, which can raise it. A point whose layer then moved by over 0.8 Å is passed over, so the easiest way in may be lower. It lay 2.4 Å from the slab, and at -0.36 eV against the free molecule in rev-vdW-DF2. So no clear barrier over the gas was seen, but the potential may hide one further in. The layer moved by up to 0.4 Å in that relaxation, so a point further in may lie higher.", "in_rev-vdW-DF2": {"bonded": "C to 1 Rh; Al to a spectator's Cl", "bonded_on_the_clean_face": "Al to 1 Al and 2 Rh; C to 1 Rh", "bonds_to_the_slab_Å": {"C9–Rh(s)": [2.25]}, "own_bonds_Å": {"Al1–C2": 1.96, "C2–C5": 1.53, "Al1–C9": 2.42, "C9–C12": 1.53, "Al1–C16": 1.97, "C16–C19": 1.54}, "bader_charge_e": 0.48, "bader_charges_e": {"Al1": 2.24, "C2": -0.67, "C5": 0.03, "C9": -0.29, "C12": 0.01, "C16": -0.67, "C19": 0.04}, "work_function_eV": {"the_layer_alone": 5.65, "with_it": 4.97}, "wavenumbers_cm-1": "59 67 78 87 89 93 120 129 154 165 181 206 213 218 227 248 269 302 416 532 594 598 638 744 898 900 910 934 940 941 982 986 1002 1047 1177 1181 1183 1213 1215 1361 1363 1366 1384 1392 1396 1426 1438 1440 1442 1452 1458 2866 2880 2894 2907 2919 2926 2936 2947 2952 2970 2980 2987 2998 3002 3048", "to_the_nearest_spectators_Å": ["Al1–Cl(l) 2.28", "H13–Cl(l) 2.62", "H10–Cl(l) 2.67"], "structure_Å": "Al1 0.00 0.00 3.83; C2 1.21 -1.23 4.76; H3 0.65 -1.74 5.56; H4 1.93 -0.57 5.28; C5 1.98 -2.26 3.91; H6 2.52 -1.78 3.08; H7 1.31 -3.02 3.48; H8 2.74 -2.80 4.50; C9 -1.03 -1.36 2.11; H10 -1.22 -0.27 2.20; H11 0.03 -1.63 2.25; C12 -1.94 -2.17 3.03; H13 -2.96 -1.76 3.04; H14 -2.01 -3.22 2.72; H15 -1.59 -2.18 4.08; C16 -1.34 1.14 4.72; H17 -1.16 1.01 5.80; H18 -2.35 0.73 4.54; C19 -1.30 2.63 4.36; H20 -2.07 3.20 4.92; H21 -0.32 3.09 4.58; H22 -1.50 2.80 3.29; Rh(s) -1.29 -1.39 -0.12; Cl(l) 1.17 1.22 2.30; Cl(l) -5.27 -1.70 1.82; Cl(l) -3.46 1.16 1.89"}, "notes": ["Al(C2H5)3* is bound differently on the clean face (Al to 1 Al and 2 Rh; C to 1 Rh), so the two faces' values are of unlike states."], "doubts": ["Some of these results are doubtful; see the notes after them."], "notes_on_the_results": {"doubts": ["On PET-MAD 11 of 56 starts of Al(C2H5)3* broke up, so it may split where it reaches the slab, as most of those starts put it in a ready hole in the layer. Its state is only the lowest that stayed whole."]}, "run_times": ["a search for a fragment's layers with the learned potential PET-MAD (80 atoms): 2,173 s on 16 vCPUs (AMD EPYC).", "anneals by molecular dynamics, and relaxations with a learned potential, and not DFT (70 atoms): 98 s on one shared H100.", "relaxations with a learned potential, and not DFT, 2 runs (70 to 92 atoms): 1 to 2 s each on one shared H100.", "rev-vdW-DF2 relaxation of a slab in our DFT code, 11 runs (70 to 92 atoms): 38 to 194 s each on 16 vCPUs (AMD EPYC, Intel Xeon).", "rev-vdW-DF2 single point on a slab in our DFT code, with a search for lower electronic states, 5 runs (70 to 92 atoms): 27 to 329 s each on 16 vCPUs (AMD EPYC, Intel Xeon).", "a search for a fragment's poses with the learned potential PET-MAD (86 atoms): 1,067 s on 16 vCPUs (AMD EPYC).", "a search for a fragment's poses among spectators with the learned potential PET-MAD (92 atoms): 1,044 s on 16 vCPUs (AMD EPYC).", "r²SCAN+rVV10 single point on a slab in our DFT code, with a search for lower electronic states, 3 runs (70 to 92 atoms): 98 to 308 s each on 16 vCPUs (AMD EPYC, Intel Xeon).", "optB88-vdW single point on a slab in our DFT code, with a search for lower electronic states, 3 runs (70 to 92 atoms): 39 to 45 s each on 16 vCPUs (AMD EPYC, Intel Xeon).", "RPBE single point on a slab in our DFT code, with a search for lower electronic states, 3 runs (70 to 92 atoms): 22 to 68 s each on 16 vCPUs (AMD EPYC, Intel Xeon).", "rev-vdW-DF2 force constants of an adsorbate by finite differences in our DFT code, 4 runs (92 atoms): 320 to 576 s each on 16 vCPUs (AMD EPYC).", "rev-vdW-DF2 relaxation with a molecule's height held in our DFT code, with the learned potential PET-MAD choosing the steps, 2 runs (92 atoms): 71 to 109 s each on 16 vCPUs (AMD EPYC)."]}